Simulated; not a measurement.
{"formula": "YFeF6", "space_group": "Fm-3m", "property": "lattice thermal conductivity", "of": {"temperature_K": 300}, "method": {"name": "harmonic phonons by finite displacements in r²SCAN+U", "program": "Our DFT code for the forces and phonopy 4.13 for the interpolation, with our own scripts for the force constants and sums", "known_error": "In our tests of r²SCAN, 11 of 136 crystals with a measured structure had an imaginary mode, and in 7 crystals whose lowest mode was at 20i to 73i cm⁻¹, VASP's lay within 9 cm⁻¹ of it."}, "notes": ["Its magnetic state has less symmetry than its space group, as has any distortion that comes with it, which can split modes, and where it makes two kinds of one named point, the softer is listed.", "The remaining notes are on the crystal's structure and ground state.", "In our tests on five chlorides and bromides, the gap in r²SCAN with a U was up to 1.5 eV too narrow. We have tested no fluoride, whose gap may be several eV too narrow.", "r²SCAN+U can choose the wrong magnetic order, or give one to a crystal that really has none."], "caution": "Some of these results are doubtful; see the notes after them.", "values": {"conductivity_W_per_m_K": null}, "structure": {"cell": {"a": 8.215}, "sites": [["Y", "4a", 0, 0, 0], ["Fe", "4b", 0.5, 0.5, 0.5], ["F", "24e", 0.2644, 0, 0]], "relaxed_in": "r²SCAN+U (U = 2.5 eV on Fe)", "starting_structure": "a calculated one from the Alexandria database"}, "ground_state": {"method": "r²SCAN+U", "program": "our DFT code", "energy_above_hull_meV_per_atom": 59, "magnetic_order": "antiferromagnetic"}, "notes_on_the_results": {"notes": ["No conductivity was calculated, since the Boltzmann equation needs every phonon to be real.", "There are imaginary modes at 2 of the 4 wavevectors that were calculated. The lowest calculated mode is 24i cm⁻¹ at Γ. It has 100% of its kinetic energy on F. F moves furthest. So the crystal would probably distort at 0 K, unless zero-point motion prevents it. Heat can make such a structure stable, which harmonic phonons can't show."]}, "run_times": {"this_property": ["Our DFT code, r²SCAN+U single point, 12 runs (16 atoms, 32 k-points, spin-polarised): 22 to 36 s each on 4 vCPUs (AMD EPYC), summing to 6.2 min.", "Our DFT code, r²SCAN+U single point, 16 runs (32 atoms, 16 k-points, spin-polarised): 17 to 21 s each on 16 vCPUs (AMD EPYC), summing to 5.3 min.", "Our DFT code, PBEsol+U single point, 2 runs (16 atoms, spin-polarised): 9 s (32 k-points) and 21 s (196 k-points) on 4 vCPUs (AMD EPYC).", "Our DFT code, PBEsol+U relaxation (16 atoms, 32 k-points, spin-polarised, 5 steps): 18 s on 4 vCPUs (AMD EPYC).", "Our DFT code, PBEsol+U single point with band energies, 2 runs (16 atoms, 196 k-points, spin-polarised): 11 s (bands at 40 k-points) and 12 s (bands at 32 k-points) on 16 vCPUs (AMD EPYC).", "Our DFT code, PBEsol+U DFPT permittivity and Born charges with their ground state (16 atoms, 32 k-points, further k-points of its own for the field's response, spin-polarised): 23 s on 16 vCPUs (AMD EPYC).", "phonopy, phonon spectrum and thermal properties from given force constants (8 atoms): 3 s on 4 vCPUs (AMD EPYC).", "phonopy, phonon density of states from given force constants (8 atoms): 3 s on 4 vCPUs (AMD EPYC).", "Together these used 2.1 vCPU-hours."]}}